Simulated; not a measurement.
{"formula": "Ho2O2(CN2)", "space_group": "P-3m1", "property": "electronic permittivity and Born charges", "method": {"name": "HSE06 perturbation theory, with the ions held, on the structure from r²SCAN", "program": "our DFT code", "known_error": "In our tests of HSE06 on 19 crystals without moments, the electronic permittivity was typically 2% from the measured one, and at worst 35% too low, but no tested crystal had 4f in the core."}, "notes": ["The indices and the reflectance, at normal incidence, hold well below the gap and above the vibrations, and the polarisability is by Clausius and Mossotti's relation. A single permittivity is a mean over directions, and the single index and the reflectance follow from the mean electronic permittivity. The principal indices are listed lowest first, and the birefringence is their spread.", "Tensors have x along a and y in the plane of a and b, and a Born tensor is that of the atom at its site's listed position, with a row for each direction of the field.", "The structure's stability wasn't tested in HSE06.", "The remaining notes are on the crystal's structure and ground state.", "Ho is calculated as trivalent, with its 4f electrons held in the core, so their moment and levels are left out. Its PAW file is pslibrary's, regenerated with an added f projector that was set by agreement with VASP.", "The gap in r²SCAN is usually too narrow, but the 4f levels that are left out, above all Pr's and Tb's, can really lie inside a wide gap, and make the real one narrower still."], "values": {"electronic_permittivity": 3.68, "refractive_index": 1.92, "principal_refractive_indices": [1.816, 1.816, 2.106], "birefringence": 0.29, "reflectance_below_the_gap": 0.099, "electronic_polarisability_Å3_per_formula_unit": 10.7, "electronic_permittivity_tensor": [[3.3, 0, 0], [0, 3.3, 0], [0, 0, 4.43]], "born_charges_e": [{"site": "Ho", "mean": 3.84, "tensor": [[3.75, 0, 0], [0, 3.75, 0], [0, 0, 4.01]]}, {"site": "C", "mean": 1.64, "tensor": [[-0.08, 0, 0], [0, -0.08, 0], [0, 0, 5.09]]}, {"site": "O", "mean": -2.56, "tensor": [[-2.49, 0, 0], [0, -2.49, 0], [0, 0, -2.69]]}, {"site": "N", "mean": -2.1, "tensor": [[-1.22, 0, 0], [0, -1.22, 0], [0, 0, -3.86]]}]}, "structure": {"cell": {"a": 3.679, "c": 8.131}, "sites": [["Ho", "2d", "1/3", "2/3", 0.3233], ["C", "1a", 0, 0, 0], ["O", "2d", "1/3", "2/3", 0.6026], ["N", "2c", 0, 0, 0.1509]], "relaxed_in": "r²SCAN", "starting_structure": "a calculated one from the Materials Project"}, "ground_state": {"method": "r²SCAN", "program": "our DFT code", "energy_above_hull_meV_per_atom": 0, "magnetic_order_without_4f_moments": "none"}, "notes_on_the_results": {"notes": ["The remaining notes are on the crystal's structure and ground state.", "An estimate puts this formula's other structure higher. It rests on a stored DFT result in VASP's r²SCAN, shifted by a fit to the scale of our DFT code's r²SCAN. Only the shift depends on a structure that a learned potential relaxed."]}, "run_times": {"this_property": ["Our DFT code, HSE06 single point (7 atoms, 36 k-points): 12 s on 16 vCPUs (AMD EPYC).", "Our DFT code, HSE06 DFPT permittivity and Born charges with their ground state (7 atoms, 36 k-points, 36-point k-mesh for the field's response in a reduced basis, 560-point k-mesh for the sum of the electric susceptibility, 4×4×4 k-mesh for the exact exchange in that response): 19 min on 32 vCPUs (Intel Xeon).", "Together these used 9.9 vCPU-hours."]}}